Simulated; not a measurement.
{"series": "Capture at the (+2/+1) level of Pt on a cation's site, in several hosts", "what_changes": "the host", "about": "These values are gathered from the members' own records, and the series may have further members that aren't given here. A pair of members is compared in the methods that have both. The methods disagree on it if two put it in opposite orders, each by more than any stated margin, and it's otherwise too close to tell if one is within that margin. Signs are counted likewise. A percentage is null where the mean size is within the margin. Agreement between methods doesn't show that they're right.", "quantities": [{"quantity": "the level above the valence band, in eV", "methods_and_checks": ["DFT, in supercells of 120 to 224 sites, with the screened hybrid HSE06, r²SCAN with 1/ε∞ of exact exchange (DD-r²SCAN), the middle-range hybrid HISS and plain r²SCAN. Each has its own band edges and its own curves, along the line between the two charges' minima. A small v is a vacancy. HSE06's levels passed their lab check, missing 55 measured ones, mostly in Si, Ge and GaN, by 0.13 eV on average (10% of the gap), while HISS's and r²SCAN's failed it. HSE06's differences within a host missed by 0.14 eV, nearly their own mean size, its only three in oxides were about 0.4 eV too shallow, and no gate oxide or silicon nitride was checked."], "members": [{"member": "Pt_Zn in wurtzite ZnO", "note": "Its own record has further notes. It's outside the gap in r²SCAN.", "DD-r²SCAN": 1.08, "HISS": 1.06, "r²SCAN": 0.0}, {"member": "Pt_Ga in crystalline InGaZnO₄, with Ga and Zn ordered in rows", "note": "It's outside the gap in r²SCAN.", "HSE06": 0.42, "DD-r²SCAN": 0.91, "HISS": 0.74, "r²SCAN": -0.19}, {"member": "Pt_Ga in wurtzite GaN", "HSE06": 0.42, "DD-r²SCAN": 0.57, "HISS": 0.56, "r²SCAN": 0.08}, {"member": "Pt_Ti in rutile TiO₂", "note": "Its own record has further notes.", "HSE06": 0.53, "HISS": 0.94}, {"member": "Pt_Zr in monoclinic ZrO₂", "note": "Its own record has further notes. It's outside the gap in r²SCAN. The search for starts, in HSE06 or r²SCAN, met a state well under its own lowest Pt_Zr(+2), at this charge or another, in which the host had rearranged further or another defect had formed. That state wasn't taken as a start.", "HSE06": 0.27, "DD-r²SCAN": 0.6, "HISS": 0.58}, {"member": "Pt_Al in wurtzite AlN", "HSE06": 0.67, "DD-r²SCAN": 1.03, "HISS": 0.92, "r²SCAN": 0.27}, {"member": "Pt_Mg in rock-salt MgO", "note": "Its own record has further notes.", "HSE06": 2.72, "DD-r²SCAN": 3.61, "HISS": 3.26, "r²SCAN": 1.97}, {"member": "Pt_Al in α-Al₂O₃", "note": "It's outside the gap in r²SCAN.", "DD-r²SCAN": 0.88, "HISS": 0.38, "r²SCAN": -0.26}]}, {"quantity": "the mean of the two charges' relaxation energies, in eV", "methods_and_checks": ["DFT, in supercells of 120 to 224 sites, with the screened hybrid HSE06, r²SCAN with 1/ε∞ of exact exchange (DD-r²SCAN), the middle-range hybrid HISS and plain r²SCAN. Each has its own band edges and its own curves, along the line between the two charges' minima. A small v is a vacancy. These missed their lab check: 20 in HSE06, mostly in GaN, were too large by 0.17 eV on average (53% of their mean), as an offset and not a factor, though changes within a host were good to 28%."], "members": [{"member": "Pt_Zn in wurtzite ZnO", "note": "Its own record has further notes. r²SCAN's rests on an extended curve.", "HSE06": 0.93, "DD-r²SCAN": 0.96, "HISS": 1.02, "r²SCAN": 0.67}, {"member": "Pt_Ga in crystalline InGaZnO₄, with Ga and Zn ordered in rows", "note": "r²SCAN's rests on an extended curve.", "HSE06": 0.92, "DD-r²SCAN": 1.0}, {"member": "Pt_Ga in wurtzite GaN", "HSE06": 0.53, "DD-r²SCAN": 0.53, "HISS": 0.6, "r²SCAN": 0.42}, {"member": "Pt_Ti in rutile TiO₂", "note": "Its own record has further notes. r²SCAN's rests on an extended curve.", "HSE06": 0.84, "DD-r²SCAN": 0.79}, {"member": "Pt_Zr in monoclinic ZrO₂", "note": "Its own record has further notes. HSE06's and r²SCAN's rest on an extended curve.", "HSE06": 0.77, "DD-r²SCAN": 0.8, "HISS": 0.91}, {"member": "Pt_Al in wurtzite AlN", "HSE06": 0.65, "DD-r²SCAN": 0.67, "HISS": 0.71, "r²SCAN": 0.57}, {"member": "Pt_Mg in rock-salt MgO", "note": "Its own record has further notes.", "HSE06": 1.75, "DD-r²SCAN": 1.89, "HISS": 1.91, "r²SCAN": 1.63}, {"member": "Pt_Al in α-Al₂O₃", "note": "HSE06's and r²SCAN's rest on an extended curve.", "HSE06": 0.93, "DD-r²SCAN": 1.15, "HISS": 1.09}]}, {"quantity": "the classical barrier to capturing an electron, in eV, where the level is in the gap and the curves give one under 2.5", "methods_and_checks": ["DFT, in supercells of 120 to 224 sites, with the screened hybrid HSE06, r²SCAN with 1/ε∞ of exact exchange (DD-r²SCAN), the middle-range hybrid HISS and plain r²SCAN. Each has its own band edges and its own curves, along the line between the two charges' minima. A small v is a vacancy. These missed their lab check: half of 16 in HSE06 were 0.12 to 2.3 eV where the measured activation energy is under 0.09, so a high one doesn't show that the real capture is slow."], "members": [{"member": "Pt_Zn in wurtzite ZnO", "note": "Its own record has further notes. HSE06's is 0.1 to 0.2, by where the extension begins."}, {"member": "Pt_Ga in crystalline InGaZnO₄, with Ga and Zn ordered in rows"}, {"member": "Pt_Ga in wurtzite GaN", "note": "HSE06's is over 2.5. r²SCAN's rests on an extended curve."}, {"member": "Pt_Ti in rutile TiO₂", "note": "Its own record has further notes. HSE06's, DD-r²SCAN's and HISS's rest on an extended curve."}, {"member": "Pt_Zr in monoclinic ZrO₂", "note": "Its own record has further notes. HSE06's is over 2.5."}, {"member": "Pt_Al in wurtzite AlN", "note": "HSE06's is over 2.5."}, {"member": "Pt_Mg in rock-salt MgO", "note": "Its own record has further notes. HSE06's, DD-r²SCAN's, HISS's and r²SCAN's rest on an extended curve."}, {"member": "Pt_Al in α-Al₂O₃", "note": "HSE06's is over 2.5."}]}, {"quantity": "the classical barrier to capturing a hole, in eV, where the level is in the gap and the curves give one under 2.5", "methods_and_checks": ["DFT, in supercells of 120 to 224 sites, with the screened hybrid HSE06, r²SCAN with 1/ε∞ of exact exchange (DD-r²SCAN), the middle-range hybrid HISS and plain r²SCAN. Each has its own band edges and its own curves, along the line between the two charges' minima. A small v is a vacancy. These missed their lab check: half of 16 in HSE06 were 0.12 to 2.3 eV where the measured activation energy is under 0.09, so a high one doesn't show that the real capture is slow."], "members": [{"member": "Pt_Zn in wurtzite ZnO", "note": "Its own record has further notes.", "HSE06": 0.0, "DD-r²SCAN": 0.02, "HISS": 0.01}, {"member": "Pt_Ga in crystalline InGaZnO₄, with Ga and Zn ordered in rows", "HSE06": 0.06, "DD-r²SCAN": 0.0, "HISS": 0.02}, {"member": "Pt_Ga in wurtzite GaN", "HSE06": 0.0, "DD-r²SCAN": 0.0, "HISS": 0.0, "r²SCAN": 0.07}, {"member": "Pt_Ti in rutile TiO₂", "note": "Its own record has further notes. HISS's and r²SCAN's rest on an extended curve.", "HSE06": 0.02, "DD-r²SCAN": 0.0, "HISS": 0.01, "r²SCAN": 0.08}, {"member": "Pt_Zr in monoclinic ZrO₂", "note": "Its own record has further notes. DD-r²SCAN's rests on an extended curve.", "HSE06": 0.08, "DD-r²SCAN": 0.01, "HISS": 0.03}, {"member": "Pt_Al in wurtzite AlN", "note": "HSE06's, DD-r²SCAN's and HISS's rest on an extended curve.", "HSE06": 0.0, "DD-r²SCAN": 0.07, "HISS": 0.02, "r²SCAN": 0.04}, {"member": "Pt_Mg in rock-salt MgO", "note": "Its own record has further notes.", "r²SCAN": 0.03}, {"member": "Pt_Al in α-Al₂O₃", "DD-r²SCAN": 0.01}]}]}